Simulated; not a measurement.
{"material": "amorphous SiO₂/largely crystalline HfO₂ with an oxide layer of P, at 10.9×10¹⁴ cations/cm²", "family": "thinner and thicker dipole layers between amorphous silica and largely crystalline hafnia", "design": {"dopant": "P", "codopant": null, "share": 50, "cations": 12}, "added_cations_1e14_per_cm2": {"P": 10.88}, "method": "Learned potentials made this structure. NEP89 quenched the two films, and PET-MAD relaxed them, and then, with every mass set to 25 u, melted the middle of the stack at 5000 K, held it at 3200 K for 4.5 ps, cooled it to 1400 K in 9 ps and then to 100 K, and relaxed it. r²SCAN at 500 eV (PAW, Γ point, dipole correction) then relaxed it for up to 12 steps, towards 0.12 eV/Å. Atoms tagged 0 stayed where the potentials put them, and those tagged 2 moved as one body. The undoped stacks' and crystalline oxides' values were calculated beforehand in the DFT code, with the same PAW files. A threshold shift is the vacuum step of a blank, which is the same stack with a layer of HfO₂, less this stack's. In trials with P alone, at eight cations a cell, no chain of bonds joined the silica to the hafnia in 3 of 16 cells. The shift of such a cell is that of two separate faces with the oxide between them, and not of a bonded gate stack. The blank's layer has as many cations as this one. What HSE06 adds to the blank is taken from a blank with eight. No cell was tested for whether bonds still join the silica to the hafnia.", "check_against_measurements": "At this dose the method failed its check. With La, Al and Y, mean shifts from the blank were 0.37 V off, where predicting no shift gives 0.29, though the three came out in the measured order. From the stack with no layer, which wasn't the check's zero, they were 0.20 V off. The measured values were interpolated or scaled from other doses, and the other elements and quantities are unchecked at this one. No measured shift was compared for P.", "limits": "There is no silicon channel, gate metal or fixed charge, and the layer was put at the interface by hand. The potentials have no explicit long-range electrostatics. PET-MAD's energies favour large dipoles more than r²SCAN's do, so it probably exaggerates differences between layers. The slab's free faces can set its gap. The melt's height is fixed by an assumed volume for each oxide, which the added thickness mostly repeats.", "note": "This is one small glass. Its step scatters from glass to glass by 0.6 to 1.2 V, depending on the layer, so only the mean of many is a prediction. A state's shares are as the DFT code divides it among the atoms, and another division would give other shares.", "zero_of_the_shifts": "The blank only adds HfO₂ to HfO₂, which should shift nothing, yet its vacuum step lies 0.41 ± 0.05 V from that of the stack with no layer, for an unknown cause. So the zero of these shifts is unsure by about that much, and those from the blank were mostly more negative than the measured ones.", "threshold_shift_of_all_cells_V": {"mean": -1.039, "standard_error": 0.156, "cells": 119, "mean_from_the_stack_with_no_layer": -0.634}, "r2SCAN": {"vacuum_step_hafnia_less_silica_eV": 1.801, "slab_gap_eV": 2.427, "highest_filled_state_shares": {"Si": 0.0, "O": 0.95, "Hf": 0.05, "P": 0.0}, "lowest_empty_state_shares": {"Si": 0.29, "O": 0.69, "Hf": 0.0, "P": 0.02}, "threshold_shift_V": -3.317, "largest_force_left_eV_per_angstrom": 0.095, "dopants": {"P": {"effective_coordination_number": 3.85, "oxygen_bond_angstrom": 1.535, "share_of_its_oxygens_on_Si": 0.21, "share_of_its_oxygens_on_Hf": 0.52}}, "Si_O_Si_bridges": 43, "oxygens_on_one_Si": 10, "O_O_bonds": 0}, "structure_from_the_learned_potentials": {"cell_angstrom": [10.5, 10.5, 32.0], "elements": "Si Si O O O Si O Si Si O O Si O O Si O O O O O O Si O O Si Si Si Si O O O Si O O O O Si O Si O O O O O Si O O O Si O O Si O Si O O Si O O O Si O Si O O O O O Si O Si O Hf O Hf O O O O O O O O O Hf Hf Hf Hf O O O O O O O Hf Hf Hf O O O O O Hf Hf O O O O Hf O Hf O O O Hf O Hf Hf O Hf O O Hf O O O O Hf Hf Hf O Hf O O O O O Hf O Hf O O O O P P O O O P P O P O O O O O O O P O O P O P O P O P O P O P O O O O O O O O O O O", "tags": "110100111011100001001011010000100110001000000011011111000101111100111011111111111121212121222112112221222221222212122122121212212121112121111222111111111111111111111111111111111111111111", "positions_angstrom": [[0.437, 4.137, 12.9], [5.588, 7.442, 9.383], [6.332, 1.3, 5.128], [4.998, 4.494, 13.008], [5.314, 8.679, 8.336], [4.929, 1.329, 5.982], [4.118, 2.24, 12.013], [7.229, 3.46, 10.23], [2.633, 7.719, 12.318], [9.841, 3.925, 6.856], [6.977, 4.718, 11.26], [1.39, 9.88, 10.883], [2.087, 3.919, 12.898], [1.359, 10.039, 5.375], [8.41, 9.022, 7.323], [3.289, 8.158, 5.556], [5.456, 6.79, 6.352], [8.213, 2.446, 11.023], [3.045, 9.826, 7.568], [9.927, 9.384, 6.894], [4.441, 6.443, 9.883], [8.284, 3.799, 7.317], [2.942, 2.593, 9.879], [2.537, 8.771, 10.995], [10.483, 0.13, 6.02], [0.69, 6.067, 10.704], [7.74, 1.018, 5.903], [6.879, 6.454, 7.046], [4.402, 2.863, 6.062], [0.426, 1.409, 6.89], [1.698, 0.416, 9.688], [3.821, 6.833, 6.335], [3.861, 0.31, 5.292], [0.322, 1.904, 11.058], [9.978, 2.819, 13.133], [8.003, 7.577, 6.718], [0.567, 2.962, 7.282], [3.082, 6.84, 7.813], [1.418, 2.005, 9.871], [7.867, 2.301, 6.889], [8.279, 9.181, 8.915], [9.19, 0.723, 5.149], [6.716, 6.516, 8.666], [3.444, 5.372, 5.708], [4.472, 10.071, 8.341], [1.948, 3.514, 6.707], [10.373, 9.408, 10.559], [4.446, 0.376, 9.836], [2.856, 9.693, 5.938], [0.008, 4.774, 11.447], [5.769, 2.731, 9.978], [3.298, 5.753, 8.972], [6.037, 8.23, 10.764], [9.46, 1.934, 11.884], [8.104, 3.951, 8.909], [0.556, 2.949, 8.9], [3.469, 4.04, 6.658], [1.232, 6.887, 11.978], [7.447, 10.14, 6.685], [2.289, 0.481, 14.723], [6.458, 5.12, 12.742], [6.656, 6.808, 12.779], [3.71, 3.434, 13.052], [3.759, 2.885, 14.587], [3.98, 4.497, 8.163], [5.157, 0.792, 7.516], [1.911, 5.536, 9.759], [10.106, 6.953, 9.783], [4.375, 1.94, 10.401], [7.414, 4.981, 6.621], [9.3, 8.366, 10.026], [8.388, 7.938, 11.358], [8.008, 1.159, 22.645], [2.209, 5.88, 20.173], [5.932, 9.38, 21.419], [0.461, 6.986, 18.72], [7.476, 0.361, 20.682], [5.925, 7.87, 23.036], [0.083, 9.769, 14.376], [0.837, 1.986, 18.225], [4.516, 0.312, 21.052], [9.392, 7.947, 23.24], [2.405, 9.583, 26.863], [6.328, 0.098, 22.949], [2.403, 2.899, 25.337], [9.636, 2.841, 17.575], [5.902, 8.148, 25.343], [9.629, 7.245, 17.248], [4.153, 6.745, 24.857], [3.251, 5.287, 22.416], [9.404, 9.579, 26.868], [7.652, 9.267, 25.05], [2.402, 1.523, 26.81], [9.794, 0.116, 22.857], [9.399, 2.691, 23.155], [4.155, 0.234, 26.435], [2.843, 9.865, 20.196], [7.78, 6.722, 22.614], [2.403, 6.774, 26.813], [0.653, 9.266, 25.047], [0.656, 6.746, 24.856], [7.903, 8.209, 21.104], [0.653, 4.017, 25.044], [5.903, 2.9, 25.337], [7.654, 0.232, 26.436], [2.401, 4.332, 26.864], [7.652, 6.747, 24.857], [9.248, 4.037, 19.072], [4.152, 1.496, 24.853], [7.654, 5.483, 26.436], [0.656, 1.495, 24.852], [9.403, 2.899, 25.337], [8.414, 1.518, 18.557], [5.904, 4.328, 26.866], [2.526, 2.755, 23.14], [4.153, 5.483, 26.438], [7.654, 1.495, 24.853], [3.748, 1.144, 22.751], [0.654, 5.482, 26.435], [9.404, 6.77, 26.81], [0.723, 1.674, 22.565], [4.154, 4.017, 25.049], [0.728, 3.527, 21.408], [9.403, 8.149, 25.341], [2.128, 0.068, 23.235], [4.156, 9.269, 25.046], [9.403, 1.519, 26.806], [0.843, 6.661, 16.072], [2.404, 8.15, 25.34], [2.669, 3.958, 21.127], [0.654, 0.234, 26.433], [4.786, 3.541, 21.13], [3.981, 7.01, 22.723], [2.318, 7.937, 23.278], [5.903, 9.577, 26.871], [4.073, 8.411, 21.253], [9.404, 4.33, 26.864], [2.234, 1.31, 21.132], [9.269, 3.809, 21.025], [9.076, 5.441, 22.015], [0.6, 8.984, 22.776], [5.904, 1.517, 26.805], [7.654, 4.017, 25.047], [5.9, 6.768, 26.812], [9.489, 1.599, 20.816], [8.806, 4.879, 14.917], [5.95, 3.71, 22.105], [6.919, 9.305, 12.823], [8.782, 3.659, 15.802], [2.919, 0.676, 18.55], [6.976, 8.034, 11.945], [1.969, 6.801, 19.008], [6.177, 8.494, 19.458], [1.608, 10.049, 13.854], [2.151, 8.622, 13.664], [9.8, 1.086, 16.05], [8.194, 10.116, 14.733], [1.331, 0.063, 12.391], [6.846, 6.19, 20.477], [4.827, 4.083, 16.594], [2.536, 4.729, 15.622], [7.263, 7.49, 19.82], [2.682, 8.126, 18.944], [1.189, 9.176, 20.963], [1.544, 5.436, 16.616], [7.289, 3.108, 21.525], [8.755, 0.607, 19.765], [3.951, 6.989, 12.56], [2.362, 2.064, 18.294], [8.196, 7.267, 18.608], [7.628, 0.179, 13.372], [10.169, 5.033, 14.102], [9.608, 10.232, 15.51], [8.669, 6.155, 15.749], [3.629, 3.542, 15.988], [5.637, 2.663, 23.218], [7.611, 4.758, 13.884], [6.641, 1.234, 13.461], [2.81, 2.464, 16.784], [2.839, 3.205, 19.16], [2.518, 5.932, 17.742], [0.547, 4.419, 17.086], [8.884, 0.466, 12.481], [6.173, 5.097, 22.707], [9.525, 9.08, 16.495], [9.493, 9.897, 19.398]]}, "structure_after_r2SCAN": {"cell_angstrom": [10.5, 10.5, 32.0], "elements": "Si Si O O O Si O Si Si O O Si O O Si O O O O O O Si O O Si Si Si Si O O O Si O O O O Si O Si O O O O O Si O O O Si O O Si O Si O O Si O O O Si O Si O O O O O Si O Si O Hf O Hf O O O O O O O O O Hf Hf Hf Hf O O O O O O O Hf Hf Hf O O O O O Hf Hf O O O O Hf O Hf O O O Hf O Hf Hf O Hf O O Hf O O O O Hf Hf Hf O Hf O O O O O Hf O Hf O O O O P P O O O P P O P O O O O O O O P O O P O P O P O P O P O P O O O O O O O O O O O", "tags": "110100111011100001001011010000100110001000000011011111000101111100111011111111111121212121222112112221222221222212122122121212212121112121111222111111111111111111111111111111111111111111", "positions_angstrom": [[0.477, 4.079, 12.822], [5.589, 7.443, 9.386], [6.332, 1.3, 5.128], [5.03, 4.476, 12.945], [5.314, 8.679, 8.336], [4.929, 1.329, 5.982], [4.16, 2.226, 11.945], [7.219, 3.453, 10.216], [2.616, 7.635, 12.205], [9.841, 3.925, 6.856], [6.978, 4.726, 11.209], [1.436, 9.822, 10.782], [2.125, 3.872, 12.787], [1.359, 10.039, 5.375], [8.41, 9.022, 7.323], [3.289, 8.158, 5.556], [5.456, 6.79, 6.352], [8.181, 2.426, 11.007], [3.045, 9.826, 7.568], [9.927, 9.384, 6.894], [4.454, 6.427, 9.859], [8.284, 3.799, 7.317], [2.93, 2.541, 9.83], [2.543, 8.664, 10.85], [10.483, 0.13, 6.02], [0.65, 6.024, 10.65], [7.74, 1.018, 5.903], [6.879, 6.454, 7.046], [4.402, 2.863, 6.062], [0.426, 1.409, 6.89], [1.711, 0.363, 9.577], [3.821, 6.833, 6.335], [3.861, 0.31, 5.292], [0.25, 1.748, 10.937], [10.048, 2.742, 13.041], [8.003, 7.577, 6.718], [0.567, 2.962, 7.282], [3.082, 6.84, 7.813], [1.405, 1.94, 9.826], [7.867, 2.301, 6.889], [8.279, 9.181, 8.915], [9.19, 0.723, 5.149], [6.716, 6.516, 8.666], [3.444, 5.372, 5.708], [4.472, 10.071, 8.341], [1.948, 3.514, 6.707], [10.405, 9.353, 10.516], [4.458, 0.355, 9.825], [2.856, 9.693, 5.938], [0.029, 4.693, 11.357], [5.769, 2.724, 9.906], [3.295, 5.753, 8.971], [6.05, 8.23, 10.751], [9.44, 1.873, 11.83], [8.104, 3.951, 8.909], [0.556, 2.949, 8.9], [3.469, 4.04, 6.658], [1.163, 6.873, 11.91], [7.447, 10.14, 6.685], [2.413, 0.416, 14.608], [6.488, 5.103, 12.714], [6.644, 6.797, 12.755], [3.749, 3.416, 12.986], [3.837, 2.801, 14.468], [3.98, 4.497, 8.163], [5.157, 0.792, 7.516], [1.892, 5.53, 9.708], [10.051, 6.901, 9.732], [4.384, 1.931, 10.356], [7.414, 4.981, 6.621], [9.299, 8.336, 10.02], [8.393, 7.939, 11.355], [8.211, 1.077, 22.468], [2.367, 5.827, 19.981], [6.127, 9.304, 21.224], [0.657, 6.987, 18.545], [7.676, 0.272, 20.489], [6.124, 7.792, 22.821], [0.172, 9.76, 14.166], [0.945, 1.955, 18.098], [4.737, 0.261, 20.85], [9.582, 7.901, 23.01], [2.609, 9.53, 26.654], [6.526, 0.011, 22.753], [2.607, 2.846, 25.129], [9.749, 2.832, 17.474], [6.106, 8.095, 25.134], [9.805, 7.226, 17.134], [4.357, 6.691, 24.648], [3.484, 5.219, 22.174], [9.608, 9.526, 26.659], [7.856, 9.213, 24.842], [2.606, 1.47, 26.601], [10.0, 0.065, 22.672], [9.594, 2.632, 22.929], [4.359, 0.18, 26.226], [3.049, 9.85, 20.036], [7.977, 6.67, 22.448], [2.607, 6.72, 26.604], [0.857, 9.213, 24.838], [0.86, 6.692, 24.647], [8.051, 8.087, 20.869], [0.857, 3.963, 24.836], [6.107, 2.846, 25.129], [7.858, 0.179, 26.227], [2.605, 4.278, 26.655], [7.856, 6.693, 24.648], [9.4, 4.027, 18.921], [4.356, 1.442, 24.645], [7.858, 5.43, 26.227], [0.86, 1.441, 24.643], [9.607, 2.846, 25.128], [8.554, 1.463, 18.36], [6.108, 4.274, 26.658], [2.735, 2.726, 22.96], [4.357, 5.43, 26.229], [7.858, 1.442, 24.644], [3.999, 1.141, 22.549], [0.858, 5.429, 26.226], [9.608, 6.716, 26.601], [0.948, 1.615, 22.379], [4.358, 3.964, 24.84], [0.916, 3.465, 21.232], [9.607, 8.095, 25.133], [2.353, 0.037, 22.97], [4.36, 9.216, 24.837], [9.607, 1.466, 26.597], [1.004, 6.631, 15.859], [2.608, 8.096, 25.131], [2.864, 3.853, 20.946], [0.858, 0.18, 26.225], [4.976, 3.404, 20.939], [4.171, 6.945, 22.53], [2.509, 7.877, 23.054], [6.107, 9.524, 26.663], [4.256, 8.371, 21.067], [9.608, 4.276, 26.656], [2.528, 1.398, 20.933], [9.465, 3.749, 20.896], [9.263, 5.397, 21.824], [0.803, 8.93, 22.579], [6.108, 1.464, 26.596], [7.858, 3.964, 24.839], [6.104, 6.715, 26.604], [9.69, 1.517, 20.582], [8.876, 4.87, 14.835], [6.159, 3.619, 21.888], [6.902, 9.294, 12.811], [8.85, 3.645, 15.698], [3.044, 0.641, 18.364], [6.979, 8.027, 11.945], [2.168, 6.774, 18.844], [6.318, 8.409, 19.231], [1.708, 10.013, 13.728], [2.243, 8.586, 13.526], [9.957, 1.075, 15.84], [8.298, 10.037, 14.659], [1.501, 0.052, 12.254], [6.959, 6.068, 20.203], [4.966, 3.937, 16.466], [2.697, 4.685, 15.477], [7.373, 7.381, 19.605], [2.883, 8.094, 18.782], [1.355, 9.253, 20.762], [1.696, 5.424, 16.452], [7.488, 3.018, 21.299], [8.932, 0.536, 19.561], [3.893, 6.826, 12.399], [2.47, 2.024, 18.14], [8.333, 7.185, 18.39], [7.658, 0.149, 13.372], [10.221, 4.991, 13.981], [9.754, 10.202, 15.374], [8.771, 6.168, 15.611], [3.734, 3.466, 15.876], [5.868, 2.574, 23.011], [7.675, 4.742, 13.793], [6.7, 1.223, 13.503], [2.862, 2.402, 16.606], [2.984, 3.196, 18.931], [2.69, 5.93, 17.549], [0.683, 4.421, 16.916], [8.862, 0.41, 12.397], [6.384, 5.0, 22.484], [9.757, 9.051, 16.342], [9.638, 9.829, 19.118]]}, "run_times": ["melt and quench of 2 cells with the learned potential PET-MAD, 64 runs (186 atoms): 3,452 to 8,199 s each on 4 vCPUs (AMD EPYC, Intel Xeon).", "r²SCAN relaxation, 126 runs (186 atoms): 158 to 898 s each on 16 vCPUs (AMD EPYC, Intel Xeon).", "HSE06 single point, 4 runs (186 atoms): 742 to 1,096 s each on 16 vCPUs (AMD EPYC)."]}